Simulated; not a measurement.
{"formula": "Zr6Sb2N", "space_group": "C2/m", "property": "relaxed structure and formation energy", "method": {"name": "r²SCAN", "program": "dft", "known_error": "On compounds other than oxides and halides in our tests, it missed measured formation enthalpies by 0.06 eV per atom and volumes by 1.6% on average. Its competing phases and elements may have used any of our builds. Put on one zero, their energies agreed within 0.13 meV per atom in nine of ten, but about one magnetic run in fifty ended in another state."}, "notes": ["A learned potential took the relaxation's first steps, and DFT finished it. No distortion of lower symmetry was looked for, except any that an order of spins or orbitals brings, so the crystal may be unstable against one.", "The values with spin–orbit coupling rest on a further run, with no atom moved. All the others leave it out.", "The hull is built from a list of measured and predicted phases of these elements, in the same method. Most of those were relaxed by a learned potential and then loosely by DFT, which in a few left the potential's cell as it was.", "In our tests the cohesive energies of 22 transition metals missed by 0.4 eV per atom on average, and a compound carries its elements' errors in proportion.", "The states at the Fermi level are averaged over about 0.1 eV.", "A label such as Zr1 counts that element's sites, in the structure's order.", "The formation energy is relative to ω-Zr (lower in r²SCAN than its usual form), rhombohedral Sb and N₂ molecules.", "Our list of phases has no other structure of this formula, so none was compared."], "values": {"formation_energy_eV_per_atom": -0.913, "energy_above_hull_meV_per_atom": 43, "cohesive_energy_eV_per_atom": 5.8, "band_gap_eV": 0.0, "states_at_fermi_level_per_eV_per_atom": 0.53, "unenhanced_sommerfeld_coefficient_mJ_per_K2_per_mol_of_atoms": 1.26, "density_g_per_cm3": 7.29, "volume_Å3_per_atom": 20.38, "magnetic_order": "none", "formation_energy_with_spin_orbit_eV_per_atom": -0.914, "band_gap_with_spin_orbit_eV": 0.0, "states_at_fermi_level_with_spin_orbit_per_eV_per_atom": 0.54, "dimensions_of_bonding": 3, "is_polar": false, "nearest_neighbours_Å": {"Zr–N": 2.29, "Zr–Sb": 2.89}, "neighbours": {"Zr1": "1 N at 2.29 Å, 3 Sb (2 at 2.97 and 1 at 3.27 Å) and 10 Zr at 3.23 to 3.62 Å", "Zr2": "3 Sb (2 at 2.89 and 1 at 2.98 Å) and 10 Zr at 3.10 to 3.78 Å", "Zr3": "2 N at 2.32 Å (102° apart), 10 Zr at 2.91 to 3.78 Å and 3 Sb (2 at 2.94 and 1 at 2.98 Å)", "Sb": "9 Zr at 2.89 to 3.27 Å", "N": "6 Zr (2 at 2.29 and 4 at 2.32 Å) [NZr₆ octahedron, angles 78 to 102°]"}, "shortest_distances_of_other_pairs_Å": {"Sb–Sb": 3.62}, "lowest_mixture_of_other_formulas": [{"formula": "Zr2Sb", "space_group": "I4/mmm", "share_of_atoms": 0.667, "formation_energy_eV_per_atom": -0.745, "structure_is_from": "the Materials Project"}, {"formula": "Zr2N", "space_group": "P4_2/mnm", "share_of_atoms": 0.333, "formation_energy_eV_per_atom": -1.38, "structure_is_from": "the Materials Project"}], "energy_above_that_mixture_meV_per_atom": 43}, "structure": {"cell": {"a": 11.254, "b": 3.617, "c": 9.014, "beta": 90.9}, "sites": [["Zr", "4i", 0.0467, 0, 0.7542], ["Zr", "4i", 0.3675, 0, 0.5446], ["Zr", "4i", 0.3736, 0, 0.964], ["Sb", "4i", 0.244, 0, 0.2492], ["N", "2a", 0, 0, 0]], "relaxed_in": "r²SCAN", "before_relaxation": {"source": "a calculated one, made by putting other elements into a structure from the Materials Project or the Crystallography Open Database and relaxing it with the learned potential PET-OMat", "space_group": "C2/m", "cell": {"a": 11.208, "b": 3.616, "c": 9.097, "beta": 90.04}, "sites": [["Zr", "4i", 0.0478, 0, 0.7553], ["Zr", "4i", 0.3688, 0, 0.5408], ["Zr", "4i", 0.373, 0, 0.9626], ["Sb", "4i", 0.2422, 0, 0.2498], ["N", "2a", 0, 0, 0]]}}, "notes_on_the_results": {"notes": ["No lower state came from starting with parallel or opposed spins."]}, "run_times": {"relaxation_and_ground_state": ["The learned potential PET-MAD, first guess at the structure, which DFT may not use (9 atoms): 14 s on 4 vCPUs (AMD EPYC).", "r²SCAN single point, 10 runs: from 12 s (9 atoms, 200 k-points, light settings) to 94 s (18 atoms, 96 k-points, spin-polarised, light settings) on 4 vCPUs, summing to 5.2 min.", "r²SCAN single point, 2 runs (18 atoms, 96 k-points, spin-polarised, light settings): 3 s each on one H100 GPU.", "r²SCAN relaxation, 2 runs (9 atoms, 5 steps): 29 s (576 k-points) and 47 s (192 k-points) on 4 vCPUs.", "r²SCAN single point with band energies (9 atoms, 288 k-points, bands at 315 k-points): 14 s on 16 vCPUs (Intel Xeon Platinum 8488C).", "r²SCAN single point with density of states (9 atoms, 96 k-points, 768-point k-mesh for the density of states): 9 s on 16 vCPUs (AMD EPYC).", "r²SCAN+SOC single point with density of states (9 atoms, 96 k-points, 768-point k-mesh for the density of states): 29 s on 16 vCPUs (AMD EPYC).", "Together these used 40 vCPU-minutes and 7 s of an H100."]}}